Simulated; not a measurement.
{"material": "amorphous SiO₂/largely crystalline HfO₂ with an oxide layer of 50% Mg and 50% Sr, at 10.9×10¹⁴ cations/cm²", "family": "thinner and thicker dipole layers between amorphous silica and largely crystalline hafnia", "design": {"dopant": "Mg", "codopant": "Sr", "share": 50, "cations": 12}, "added_cations_1e14_per_cm2": {"Mg": 5.44, "Sr": 5.44}, "method": "Learned potentials made this structure. NEP89 quenched the two films, and PET-MAD relaxed them, and then, with every mass set to 25 u, melted the middle of the stack at 5000 K, held it at 3200 K for 4.5 ps, cooled it to 1400 K in 9 ps and then to 100 K, and relaxed it. r²SCAN at 500 eV (PAW, Γ point, dipole correction) then relaxed it for up to 12 steps, towards 0.12 eV/Å. Atoms tagged 0 stayed where the potentials put them, and those tagged 2 moved as one body. The undoped stacks' and crystalline oxides' values were calculated beforehand in the DFT code, with the same PAW files. A threshold shift is the vacuum step of a blank, which is the same stack with a layer of HfO₂, less this stack's. The blank's layer has as many cations as this one. What HSE06 adds to the blank is taken from a blank with eight. No cell was tested for whether bonds still join the silica to the hafnia.", "check_against_measurements": "At this dose the method failed its check. With La, Al and Y, mean shifts from the blank were 0.37 V off, where predicting no shift gives 0.29, though the three came out in the measured order. From the stack with no layer, which wasn't the check's zero, they were 0.20 V off. The measured values were interpolated or scaled from other doses, and the other elements and quantities are unchecked at this one. Measured with Mg alone, in other stacks: −0.2 V (Ritzenthaler et al., ICICDT 2015) and −0.5 V (Sato et al., VLSI Symposium 2008), both at unknown doses. Measured with Sr alone, in other stacks: the most negative of five caps of unknown dose (Kirsch et al., Applied Physics Letters, 2008), whose shifts were 0.25 to 0.6 V in size (Sivasubramani et al., VLSI Symposium 2007).", "limits": "There is no silicon channel, gate metal or fixed charge, and the layer was put at the interface by hand. The potentials have no explicit long-range electrostatics. PET-MAD's energies favour large dipoles more than r²SCAN's do, so it probably exaggerates differences between layers. The slab's free faces can set its gap. The melt's height is fixed by an assumed volume for each oxide, which the added thickness mostly repeats.", "note": "This is one small glass. Its step scatters from glass to glass by 0.6 to 1.2 V, depending on the layer, so only the mean of many is a prediction. A state's shares are as the DFT code divides it among the atoms, and another division would give other shares.", "zero_of_the_shifts": "The blank only adds HfO₂ to HfO₂, which should shift nothing, yet its vacuum step lies 0.41 ± 0.05 V from that of the stack with no layer, for an unknown cause. So the zero of these shifts is unsure by about that much, and those from the blank were mostly more negative than the measured ones.", "threshold_shift_of_all_cells_V": {"mean": -1.234, "standard_error": 0.091, "cells": 128, "mean_from_the_stack_with_no_layer": -0.824}, "r2SCAN": {"vacuum_step_hafnia_less_silica_eV": -1.165, "slab_gap_eV": 4.156, "highest_filled_state_shares": {"Si": 0.04, "O": 0.94, "Hf": 0.0, "Sr": 0.0, "Mg": 0.01}, "lowest_empty_state_shares": {"Si": 0.0, "O": 0.4, "Hf": 0.6, "Sr": 0.0, "Mg": 0.0}, "threshold_shift_V": -0.459, "largest_force_left_eV_per_angstrom": 0.108, "dopants": {"Mg": {"effective_coordination_number": 4.33, "oxygen_bond_angstrom": 1.995, "share_of_its_oxygens_on_Si": 0.57, "share_of_its_oxygens_on_Hf": 0.48}, "Sr": {"effective_coordination_number": 5.54, "oxygen_bond_angstrom": 2.567, "share_of_its_oxygens_on_Si": 0.71, "share_of_its_oxygens_on_Hf": 0.29}}, "Si_O_Si_bridges": 40, "oxygens_on_one_Si": 16, "O_O_bonds": 0}, "structure_from_the_learned_potentials": {"cell_angstrom": [10.5, 10.5, 29.0], "elements": "Si Si O O O O Si Si O Si Si Si O O Si O O O O O Si Si Si O Si Si O O Si Si O Si O O O O O Si Si O O O O O O O O O O O Si O Si O O O Si O O O Si O O O O O O O O Si Si O O O O O Hf Hf Hf O O O Hf O O O O O Hf O Hf O Hf O O O O Hf O O Hf O Hf Hf Hf O O Hf Hf O Hf O O O O O Hf O O O O O Hf Hf Hf O Hf O Hf O O O O O O Hf O O O O O Hf O Hf Sr O O Sr Mg O O Mg Mg O O Sr O O Sr O Sr Sr O Mg O O Mg Mg", "tags": "111011101000100000101010100111110001000011100110010010100101111001100101112111111212122221212121122212221112112222121112212121122211112222221121111111111111111111111111", "positions_angstrom": [[1.545, 1.62, 11.188], [8.436, 0.688, 9.05], [1.844, 5.658, 9.426], [2.651, 1.291, 7.076], [0.257, 7.75, 14.763], [5.009, 7.107, 14.966], [1.128, 8.953, 14.071], [8.625, 1.405, 5.967], [6.47, 4.079, 10.999], [2.862, 2.906, 7.007], [1.826, 6.92, 8.36], [10.411, 3.842, 5.917], [4.463, 6.405, 12.486], [6.499, 3.457, 7.24], [7.624, 4.631, 7.284], [4.256, 3.054, 6.085], [7.015, 5.874, 6.46], [8.949, 10.359, 5.544], [2.742, 8.655, 14.187], [7.37, 8.236, 5.418], [9.007, 2.381, 11.488], [3.783, 0.12, 7.114], [2.466, 4.192, 9.788], [3.461, 9.398, 6.083], [5.656, 6.691, 13.549], [7.291, 8.768, 8.625], [8.755, 1.414, 7.61], [8.883, 8.579, 12.037], [7.503, 2.068, 14.392], [7.789, 4.731, 10.477], [3.521, 4.381, 11.021], [7.722, 5.043, 15.034], [2.096, 7.242, 5.213], [6.136, 8.044, 7.735], [7.091, 1.838, 5.481], [7.399, 3.459, 15.318], [9.135, 4.276, 6.83], [0.604, 6.722, 5.701], [6.324, 7.329, 6.271], [3.176, 3.6, 8.465], [2.661, 1.608, 12.316], [9.562, 10.228, 9.559], [8.118, 1.751, 10.277], [7.843, 4.937, 8.848], [9.776, 2.42, 5.335], [7.103, 8.1, 10.068], [1.684, 8.317, 9.216], [1.421, 3.504, 6.5], [3.222, 7.095, 7.536], [5.997, 1.549, 14.138], [3.409, 7.758, 6.058], [8.639, 8.682, 7.666], [7.651, 7.713, 11.503], [4.869, 7.239, 5.549], [3.571, 8.99, 11.012], [10.0, 7.893, 5.436], [8.78, 8.806, 6.017], [1.699, 0.244, 10.253], [7.026, 10.352, 8.872], [8.148, 2.326, 12.868], [3.39, 5.105, 12.505], [9.228, 5.262, 14.578], [1.474, 3.005, 10.293], [5.224, 0.85, 6.889], [3.758, 9.966, 8.575], [8.135, 6.172, 11.272], [2.026, 5.94, 12.618], [0.204, 5.249, 5.08], [0.657, 6.54, 7.318], [2.747, 9.51, 9.782], [5.748, 2.313, 6.368], [9.185, 3.947, 11.052], [3.668, 4.029, 18.444], [6.7, 9.226, 16.277], [8.059, 2.449, 23.914], [9.34, 9.34, 16.677], [7.878, 5.831, 18.468], [5.117, 4.373, 19.818], [5.252, 7.662, 19.692], [4.381, 7.143, 17.827], [3.979, 9.274, 19.675], [2.809, 5.954, 23.908], [10.329, 7.636, 19.735], [0.0, 2.452, 23.857], [8.986, 2.428, 20.18], [8.061, 5.948, 23.91], [2.802, 9.453, 23.912], [10.454, 7.705, 21.901], [9.205, 7.701, 23.487], [1.43, 7.852, 18.292], [6.618, 9.449, 22.387], [1.091, 2.467, 20.129], [9.206, 0.698, 23.489], [1.166, 5.96, 20.187], [7.732, 4.196, 22.098], [7.273, 5.906, 16.359], [9.17, 9.351, 19.537], [3.952, 0.7, 23.487], [5.205, 0.699, 21.903], [7.734, 0.697, 22.101], [2.21, 2.549, 18.211], [5.205, 7.698, 21.9], [3.953, 7.702, 23.484], [3.955, 4.201, 23.489], [10.192, 0.67, 19.74], [6.401, 9.434, 20.271], [1.122, 4.343, 18.213], [1.369, 5.954, 22.381], [7.765, 9.646, 17.873], [3.512, 1.152, 18.89], [6.619, 5.948, 22.386], [7.733, 7.7, 22.099], [5.205, 4.2, 21.904], [10.456, 0.7, 21.902], [0.988, 0.743, 18.057], [0.002, 5.953, 23.854], [2.558, 5.996, 18.474], [6.932, 7.706, 18.418], [8.573, 1.141, 15.151], [2.483, 7.705, 22.093], [2.484, 0.704, 22.096], [1.098, 9.563, 20.238], [6.618, 2.446, 22.387], [7.664, 2.493, 18.686], [1.366, 9.454, 22.382], [6.105, 2.463, 20.228], [5.196, 0.512, 19.814], [10.497, 9.454, 23.857], [1.369, 2.453, 22.384], [2.808, 2.453, 23.913], [6.426, 4.174, 18.286], [9.57, 6.854, 17.941], [9.097, 5.904, 20.141], [6.451, 5.907, 20.195], [5.244, 9.449, 23.855], [9.206, 4.198, 23.485], [5.25, 2.449, 23.861], [5.251, 5.953, 23.86], [8.054, 9.45, 23.92], [2.484, 4.202, 22.098], [3.913, 6.049, 20.045], [10.281, 4.216, 19.796], [10.455, 4.199, 21.899], [2.425, 9.747, 18.484], [4.518, 4.369, 15.917], [2.479, 5.996, 16.429], [3.047, 9.551, 16.693], [0.716, 4.546, 15.773], [10.371, 9.702, 11.132], [8.954, 1.043, 18.029], [6.602, 5.415, 13.881], [3.33, 7.766, 15.87], [0.059, 7.872, 16.669], [6.46, 0.797, 18.282], [10.425, 1.518, 11.688], [10.226, 6.37, 12.622], [0.96, 8.766, 12.451], [3.818, 4.084, 13.645], [5.179, 2.408, 11.916], [6.599, 7.808, 12.794], [8.196, 9.35, 14.443], [3.156, 0.744, 14.713], [0.757, 10.383, 14.739], [10.12, 0.568, 16.293], [8.97, 4.051, 18.174], [2.343, 2.638, 16.259], [2.858, 7.864, 12.344], [6.012, 7.486, 16.617]]}, "structure_after_r2SCAN": {"cell_angstrom": [10.5, 10.5, 29.0], "elements": "Si Si O O O O Si Si O Si Si Si O O Si O O O O O Si Si Si O Si Si O O Si Si O Si O O O O O Si Si O O O O O O O O O O O Si O Si O O O Si O O O Si O O O O O O O O Si Si O O O O O Hf Hf Hf O O O Hf O O O O O Hf O Hf O Hf O O O O Hf O O Hf O Hf Hf Hf O O Hf Hf O Hf O O O O O Hf O O O O O Hf Hf Hf O Hf O Hf O O O O O O Hf O O O O O Hf O Hf Sr O O Sr Mg O O Mg Mg O O Sr O O Sr O Sr Sr O Mg O O Mg Mg", "tags": "111011101000100000101010100111110001000011100110010010100101111001100101112111111212122221212121122212221112112222121112212121122211112222221121111111111111111111111111", "positions_angstrom": [[1.636, 1.599, 11.206], [8.468, 0.656, 9.029], [1.88, 5.667, 9.461], [2.651, 1.291, 7.076], [0.468, 7.582, 14.488], [5.392, 6.87, 14.818], [1.406, 8.759, 13.843], [8.625, 1.405, 5.967], [6.567, 4.075, 11.024], [2.862, 2.906, 7.007], [1.826, 6.92, 8.36], [10.411, 3.842, 5.917], [4.807, 6.245, 12.35], [6.499, 3.457, 7.24], [7.624, 4.631, 7.284], [4.256, 3.054, 6.085], [7.015, 5.874, 6.46], [8.949, 10.359, 5.544], [3.006, 8.424, 14.03], [7.37, 8.236, 5.418], [9.103, 2.319, 11.435], [3.783, 0.12, 7.114], [2.532, 4.189, 9.801], [3.461, 9.398, 6.083], [6.036, 6.51, 13.406], [7.291, 8.768, 8.625], [8.755, 1.414, 7.61], [9.164, 8.462, 11.856], [7.693, 1.904, 14.325], [7.882, 4.684, 10.454], [3.706, 4.327, 10.912], [8.204, 4.859, 14.826], [2.096, 7.242, 5.213], [6.136, 8.044, 7.735], [7.091, 1.838, 5.481], [7.679, 3.335, 15.184], [9.135, 4.276, 6.83], [0.604, 6.722, 5.701], [6.324, 7.329, 6.271], [3.176, 3.6, 8.465], [2.782, 1.606, 12.301], [9.62, 10.216, 9.512], [8.176, 1.72, 10.242], [7.843, 4.937, 8.848], [9.776, 2.42, 5.335], [7.168, 8.084, 10.054], [1.673, 8.314, 9.24], [1.421, 3.504, 6.5], [3.222, 7.095, 7.536], [6.13, 1.498, 14.188], [3.409, 7.758, 6.058], [8.639, 8.682, 7.666], [7.869, 7.657, 11.404], [4.869, 7.239, 5.549], [3.759, 8.855, 10.897], [10.0, 7.893, 5.436], [8.78, 8.806, 6.017], [1.808, 0.196, 10.292], [7.026, 10.352, 8.872], [8.192, 2.201, 12.77], [3.729, 4.968, 12.422], [9.717, 4.883, 14.331], [1.552, 3.011, 10.338], [5.224, 0.85, 6.889], [3.758, 9.966, 8.575], [8.323, 6.126, 11.151], [2.331, 5.721, 12.673], [0.204, 5.249, 5.08], [0.657, 6.54, 7.318], [2.829, 9.455, 9.792], [5.748, 2.313, 6.368], [9.274, 3.883, 10.995], [4.082, 3.833, 18.194], [7.106, 9.03, 16.065], [8.521, 2.267, 23.632], [9.745, 9.156, 16.481], [8.322, 5.657, 18.247], [5.546, 4.197, 19.548], [5.666, 7.478, 19.423], [4.79, 6.961, 17.58], [4.424, 9.1, 19.395], [3.271, 5.772, 23.625], [10.782, 7.47, 19.467], [0.462, 2.27, 23.574], [9.428, 2.237, 19.929], [8.523, 5.766, 23.626], [3.264, 9.271, 23.629], [10.916, 7.522, 21.618], [9.667, 7.519, 23.204], [1.864, 7.68, 17.997], [7.08, 9.267, 22.104], [1.54, 2.288, 19.857], [9.668, 0.516, 23.206], [1.618, 5.764, 19.89], [8.193, 4.013, 21.815], [7.821, 5.785, 16.113], [9.614, 9.182, 19.307], [4.414, 0.518, 23.204], [5.666, 0.517, 21.62], [8.196, 0.514, 21.818], [2.622, 2.371, 17.926], [5.667, 7.516, 21.617], [4.414, 7.52, 23.201], [4.417, 4.019, 23.206], [10.627, 0.496, 19.473], [6.854, 9.276, 19.969], [1.528, 4.131, 17.881], [1.831, 5.772, 22.098], [8.154, 9.467, 17.664], [3.922, 0.98, 18.654], [7.081, 5.766, 22.103], [8.194, 7.518, 21.816], [5.666, 4.017, 21.621], [10.918, 0.518, 21.618], [1.411, 0.571, 17.76], [0.463, 5.771, 23.571], [2.978, 5.775, 18.18], [7.345, 7.514, 18.183], [8.801, 0.958, 14.986], [2.944, 7.522, 21.81], [2.946, 0.521, 21.813], [1.555, 9.385, 19.961], [7.08, 2.264, 22.104], [8.096, 2.322, 18.437], [1.828, 9.271, 22.099], [6.56, 2.288, 19.958], [5.621, 0.345, 19.534], [10.958, 9.271, 23.574], [1.831, 2.27, 22.101], [3.269, 2.271, 23.63], [6.815, 4.001, 17.987], [9.977, 6.709, 17.737], [9.549, 5.721, 19.91], [6.892, 5.711, 19.931], [5.705, 9.267, 23.572], [9.668, 4.015, 23.202], [5.711, 2.267, 23.578], [5.713, 5.771, 23.577], [8.516, 9.267, 23.637], [2.945, 4.02, 21.815], [4.346, 5.859, 19.778], [10.732, 4.039, 19.509], [10.917, 4.016, 21.616], [2.863, 9.578, 18.221], [5.144, 3.894, 15.781], [2.906, 5.804, 16.161], [3.539, 9.384, 16.453], [1.597, 4.282, 14.99], [10.62, 9.459, 10.881], [9.369, 0.865, 17.794], [7.113, 5.322, 13.657], [3.746, 7.56, 15.692], [0.433, 7.646, 16.412], [6.862, 0.643, 17.992], [10.529, 1.524, 11.682], [10.496, 6.194, 12.38], [1.257, 8.545, 12.223], [4.193, 3.934, 13.529], [5.404, 2.312, 11.878], [6.868, 7.746, 12.714], [8.64, 9.139, 14.284], [3.584, 0.477, 14.556], [1.047, 10.197, 14.491], [10.464, 0.404, 16.072], [9.368, 3.878, 17.965], [2.933, 2.41, 15.987], [3.172, 7.663, 12.222], [6.445, 7.276, 16.4]]}, "run_times": ["melt and quench of 2 cells with the learned potential PET-MAD, 64 runs (168 atoms): 3,238 to 5,884 s each on 4 vCPUs (AMD EPYC, Intel Xeon).", "r²SCAN relaxation, 128 runs (168 atoms): 125 to 979 s each on 16 vCPUs (AMD EPYC, Intel Xeon).", "HSE06 single point, 4 runs (168 atoms): 448 to 914 s each on 16 vCPUs (AMD EPYC, Intel Xeon)."]}